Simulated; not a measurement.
{"formula": "CaIr(BO3)2", "space_group": "R-3", "property": "magnetic ordering temperature, exchange couplings and magnons", "method": {"name": "r²SCAN fit to collinear orders' energies, with a classical Monte Carlo", "program": "The DFT code and UppASD 6.0.2", "known_error": "On insulators in our tests, it came within a quarter of the measured ordering temperature for 8 of 17, and was mostly too high."}, "notes": ["The couplings are from the energies of collinear orders, with the relaxed crystal held. 18 runs were made, in cells of up to 40 atoms. The k-meshes have 48 to 98 points.", "The magnons are from linear spin-wave theory without anisotropy.", "The Curie–Weiss temperature is much rougher than an ordering temperature, and can have the wrong sign where couplings compete.", "A coupling's neighbours are the number of such pairs that an atom of its first site has, on average.", "With the same couplings, quantum spins S would have mean-field and Curie–Weiss temperatures (S + 1)/S times as large as these classical ones.", "The values leave out spin–orbit coupling.", "The remaining notes are on the crystal's structure and ground state.", "With spin–orbit coupling a gap in r²SCAN is usually too narrow, so it needn't be nearer the real one than the gap without.", "The magnetic orders were compared without spin–orbit coupling, which is strong on Ir, and can change which is lowest.", "r²SCAN can choose the wrong magnetic order, or give one to a crystal that really has none."], "caution": "Some of these results are doubtful; see the notes after them.", "values": {"neel_temperature_K": 5.3, "mean_field_temperature_K": 13, "curie_weiss_temperature_K": -28, "model_keeps_the_order": true, "magnon_bandwidth_meV": 13, "fastest_magnon_speed_km_per_s": 6.4, "slowest_magnon_speed_km_per_s": 1.9, "mean_spins_with_what_they_induce_μB": {"Ir": 1.0}, "chief_couplings": [{"pair": "Ir–Ir", "distance_Å": 4.81, "neighbours": 6, "spins": "67% opposed", "J_meV": -1.24}, {"pair": "Ir–Ir", "distance_Å": 5.97, "neighbours": 6, "spins": "33% opposed", "J_meV": 0.25}, {"pair": "Ir–Ir", "distance_Å": 7.67, "neighbours": 6, "spins": "opposed", "J_meV": -0.05}, {"pair": "Ir–Ir", "distance_Å": 8.33, "neighbours": 6, "spins": "67% opposed", "J_meV": -0.15}, {"pair": "Ir–Ir", "distance_Å": 9.05, "neighbours": 6, "spins": "33% opposed", "J_meV": -0.04}]}, "structure": {"cell": {"a": 4.81, "c": 15.864}, "sites": [["Ca", "3a", 0, 0, 0], ["Ir", "3b", 0, 0, 0.5], ["B", "6c", 0, 0, 0.2363], ["O", "18f", 0.0273, 0.2987, 0.2397]], "relaxed_in": "r²SCAN", "starting_structure": "a calculated one from the Open Quantum Materials Database"}, "ground_state": {"method": "r²SCAN", "program": "dft", "energy_above_hull_meV_per_atom": 91, "magnetic_order": "antiferromagnetic"}, "notes_on_the_results": {"notes": ["They are fitted to E = −Σ J e·e over pairs of unit vectors, so a positive J favours parallel spins. There are 6 couplings, out to 9.1 Å, which take in those of longer bonds. Of the couplings, 1 is too small to tell from none, and taken as none. The fit misses the energies by 0.03 meV per spin, where those energies span 6.4 meV per spin.", "All of one atom's couplings add up to: Ir +3.47 meV. In such a sum each counts as positive where it favours this order. In the model, parallel spins lie 5.4 meV per spin above this order, with the structure held.", "In the model this order is stable against every small turn, so no spiral, canting or other order lies lower.", "Couplings that oppose this order cancel 50% of those that favour it. The Monte Carlo's figure is sensitive to errors in that share.", "The remaining notes are on the crystal's structure and ground state.", "Without a U, the gap in r²SCAN of a compound with moments on an open d shell can be several times too narrow.", "Spin–orbit coupling takes the ground state's largest spin moment from 0.48 to 0.29 μB."]}, "run_times": {"this_property": ["r²SCAN single point, 18 runs (spin-polarised): from 7 s (20 atoms, 98 k-points) to 34 s (40 atoms, 60 k-points) on 16 vCPUs (AMD EPYC), summing to 5.6 min.", "UppASD, classical Heisenberg Monte Carlo temperature scan with the model's ground state and spin waves (2 spins and 30 couplings per cell, supercells of some thousands of spins): 18 s on 16 vCPUs (AMD EPYC).", "Together these used 95 vCPU-minutes."]}}